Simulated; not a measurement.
{"material": "In(101) on MgAl₂O₄(001) (spinel structure)", "family": "metal films on oxides and halides", "design": {"metal": "In(101)", "substrate": "MgAl2O4(001)"}, "interface": "In(101) on MgAl₂O₄(001) (spinel structure)", "metal_structure": "body-centred tetragonal", "model": "A clean film on a clean face, at 0 K. It is strained to a common cell with at least six of its atoms to a layer, and never to a smaller one or a multiple of that, even where the two lattices match, so it usually meets the face at many different sites. The work of adhesion is the work to part them, or twice the metal's surface energy if that is less. The contact angle follows from it by the Young–Dupré equation.", "method": "r²SCAN+rVV10 with PAW at 450 eV, in the DFT code. The learned potential PET-MAD searched for the face's reconstruction and the film's placing, and DFT relaxed the lowest that it found, with the ceramic's lower half held and the film's outer layers rigid. There is no dipole correction. Each material's crystal and surface energy, and an insulator's band edges, were calculated once beforehand, and aren't among this design's timed runs.", "check_against_measurements": {"summary": "The work of adhesion was compared with published wetting, mostly read at second hand (Harding 1970, Ogino 1973, Li 1992, Gladkikh 2015, and others). Nearly all is of liquid drops, whose works were divided by 0.78, the median ratio of the liquids' measured tensions to the calculated surface energies. On 46 pairs, changes were 0.73 J/m² off, against 0.84 for predicting none, but changes of substrate alone were no better than predicting none, and Fe, Co and Ni on silica came out about 1 J/m² too low. So the least change is supported only for a change of metal. A single contact angle, fitted to all pairs, does better, at 0.60. Pairs that reacted in the laboratory were left out, though some are allowed here, such as Ti on MgO. The angle was not scored, and the height and the barrier are unchecked. Three pairs that were found later, on Y₂O₃ and BaTiO₃, were missed by 0.4 to 0.6 J/m², and leave those figures nearly as they are. Only 16 of the listed crystals were compared, so the rest are unchecked, as are films of Sb, Bi and compounds.", "properties": {"work of adhesion": {"bar": "missed, with an error in a change of 0.73 J/m² where at most 0.45 was allowed, and 73% of signs right where 80% were needed", "least_change_taken_as_resolved": "0.8 J/m²"}}, "failed": {"a work of adhesion's change between two substrates": "an error in a change of 0.68 J/m², against a bar of 0.45 and 0.60 for predicting no change"}}, "warnings": ["This face is polar, so half of its outermost plane was moved to the slab's other side. A real one may be compensated otherwise."], "work_of_adhesion_J_per_m2": 0.46, "work_to_part_J_per_m2": 0.46, "work_to_part_before_sides_relax_J_per_m2": 0.5, "work_to_part_by_PET_MAD_J_per_m2": 0.14, "given_back_as_sides_relax_J_per_m2": {"film": 0.02, "ceramic": 0.03}, "contact_angle_degrees": 97, "metal_surface_energy_J_per_m2": 0.52, "ceramic_surface_energy_mean_of_both_faces_J_per_m2": 1.57, "first_layer_above_highest_ceramic_atom_angstrom": 2.92, "first_layer_to_nearest_ceramic_atom": {"In–Mg": {"least_angstrom": 3.47, "mean_angstrom": 3.85, "film_atoms": 14, "film_atoms_near_the_least": 8, "near_means_within_angstrom": 0.35}, "In–O": {"least_angstrom": 2.53, "mean_angstrom": 3.19, "film_atoms": 14, "film_atoms_near_the_least": 2, "near_means_within_angstrom": 0.35}, "In–Al": {"least_angstrom": 3.38, "mean_angstrom": 3.64, "film_atoms": 14, "film_atoms_near_the_least": 9, "near_means_within_angstrom": 0.35}}, "in_the_top_angstrom_of_a_cell_of_the_bare_face": "8 O, 3 Mg and 4 Al", "area_angstrom2": 130.2, "film_principal_strains": [0.0447, -0.0626], "angle_as_laid_between_film_shortest_in_plane_bond_and_face_shortest_repeat_degrees": 21.8, "k_mesh": [3, 2, 1], "electron_barrier_with_HSE06_edges_eV": 2.89, "ceramic_HSE06_gap_on_its_mesh_eV": 7.25, "barrier_range_over_the_middle_atoms_eV": 0.55, "barrier_definition": "The bulk's HSE06 conduction edge, lined up on the electrostatic potential at the slab's middle atoms, less the slab's r²SCAN+rVV10 Fermi level. The range is the span of those atoms' line-ups. That span is between single sites of a thin, relaxed slab, and isn't the mean's error. In 173 test designs the innermost atoms alone moved the mean by at most about 0.25 eV.", "bulk_HSE06_and_r2SCAN_edges_seconds_on_16_CPUs": 7, "structure_relaxed_by_PET_MAD": {"cell_angstrom": [[5.706, 5.706, 0.0], [-11.412, 11.412, 0.0], [0.0, 0.0, 28.677]], "elements": ["Mg", "Mg", "O", "O", "O", "O", "O", "O", "O", "O", "Al", "Al", "Al", "Al", "Al", "Al", "Al", "Al", "O", "O", "O", "O", "O", "O", "O", "O", "Mg", "Mg", "Mg", "Mg", "O", "O", "O", "O", "O", "O", "O", "O", "Al", "Al", "Al", "Al", "Al", "Al", "Al", "Al", "O", "O", "O", "O", "O", "O", "O", "O", "Mg", "Mg", "Mg", "Mg", "O", "O", "O", "O", "O", "O", "O", "O", "Al", "Al", "Al", "Al", "Al", "Al", "Al", "Al", "O", "O", "O", "O", "O", "O", "O", "O", "Mg", "Mg", "Mg", "Mg", "O", "O", "O", "O", "O", "O", "O", "O", "Al", "Al", "Al", "Al", "Al", "Al", "Al", "Al", "O", "O", "O", "O", "O", "O", "O", "O", "Mg", "Mg", "In", "In", "In", "In", "In", "In", "In", "In", "In", "In", "In", "In", "In", "In", "In", "In", "In", "In", "In", "In", "In", "In", "In", "In", "In", "In", "In", "In", "In", "In", "In", "In", "In", "In", "In", "In", "In", "In", "In", "In", "In", "In", "In", "In", "In", "In", "In", "In", "In", "In", "In", "In", "In", "In", "In", "In"], "positions_angstrom": [[-1.418, 1.421, 5.718], [-7.124, 7.127, 5.718], [-0.004, 11.315, 5.502], [-5.71, 17.021, 5.502], [0.004, 5.427, 5.536], [-5.702, 11.133, 5.536], [-0.007, 8.838, 5.535], [-5.713, 14.544, 5.535], [0.0, 2.95, 5.5], [-5.706, 8.656, 5.5], [-7.097, 15.674, 5.802], [-1.391, 9.968, 5.802], [-1.378, 4.291, 5.783], [-7.084, 9.997, 5.783], [1.39, 4.299, 5.802], [-4.316, 10.005, 5.802], [1.378, 9.973, 5.784], [-4.329, 15.679, 5.784], [2.936, 5.534, 5.738], [-2.77, 11.24, 5.738], [-2.94, 5.535, 5.719], [-8.646, 11.241, 5.719], [2.767, 3.025, 5.738], [-2.94, 8.731, 5.738], [-2.769, 3.024, 5.719], [-8.475, 8.73, 5.719], [-0.001, 7.133, 6.464], [-5.707, 12.839, 6.464], [1.419, 1.432, 5.716], [-4.287, 7.138, 5.716], [1.6, 4.295, 7.634], [-4.106, 10.001, 7.634], [-4.114, 4.265, 7.608], [-9.82, 9.971, 7.608], [4.105, 4.264, 7.634], [-1.601, 9.97, 7.634], [-1.593, 4.294, 7.608], [-7.299, 10.0, 7.608], [-8.536, 14.266, 7.757], [-2.83, 8.56, 7.757], [2.826, 8.565, 7.715], [-2.88, 14.271, 7.715], [-2.826, 5.7, 7.714], [-8.533, 11.407, 7.714], [2.828, 5.705, 7.757], [-2.878, 11.411, 7.757], [-1.541, 7.128, 7.762], [-7.247, 12.835, 7.762], [4.064, 7.136, 7.731], [-1.642, 12.842, 7.731], [-4.065, 7.128, 7.731], [-9.771, 12.834, 7.731], [1.539, 7.137, 7.762], [-4.167, 12.843, 7.762], [-0.0, 9.986, 8.686], [-5.706, 15.692, 8.686], [-0.0, 4.28, 8.686], [-5.706, 9.986, 8.686], [-2.848, 8.344, 9.652], [-8.556, 14.05, 9.651], [2.852, 8.445, 9.612], [-2.859, 14.151, 9.614], [-2.846, 5.821, 9.614], [-8.557, 11.526, 9.613], [2.848, 5.922, 9.649], [-2.857, 11.628, 9.652], [-9.982, 12.817, 9.606], [-4.281, 7.113, 9.606], [1.42, 7.156, 9.652], [-4.282, 12.862, 9.649], [-1.424, 7.111, 9.651], [-7.127, 12.816, 9.652], [-1.429, 1.448, 9.605], [-7.131, 7.154, 9.607], [-0.024, 2.684, 9.753], [-5.722, 8.386, 9.745], [0.014, 8.391, 9.778], [-5.678, 14.109, 9.784], [-0.03, 5.862, 9.787], [-5.72, 11.581, 9.774], [0.025, 0.17, 9.752], [-5.689, 5.879, 9.748], [2.857, 5.709, 11.678], [-2.848, 11.421, 11.683], [-2.857, 4.28, 10.867], [-8.556, 9.986, 10.872], [-1.256, 7.21, 11.664], [-6.968, 12.917, 11.65], [-1.256, 1.355, 11.634], [-6.962, 7.059, 11.634], [1.26, 1.499, 11.635], [-4.447, 7.213, 11.634], [1.263, 7.055, 11.65], [-4.45, 12.763, 11.662], [-0.012, 5.673, 11.613], [-5.726, 11.37, 11.602], [-5.691, 17.093, 11.581], [0.032, 11.388, 11.582], [0.024, 8.603, 11.607], [-5.692, 14.299, 11.608], [-0.014, 2.876, 11.582], [-5.733, 8.59, 11.579], [1.308, 4.275, 11.838], [-4.386, 9.984, 11.87], [1.166, 9.993, 11.836], [-4.532, 15.701, 11.916], [-1.319, 9.993, 11.882], [-7.016, 15.698, 11.837], [-1.178, 4.269, 11.919], [-6.871, 9.983, 11.838], [-2.86, 8.558, 11.678], [2.851, 2.852, 11.682], [1.372, 1.931, 14.985], [1.329, 5.293, 15.039], [-1.454, 7.25, 14.974], [-4.435, 9.537, 14.924], [-7.266, 11.396, 15.005], [4.138, 6.677, 15.046], [1.351, 8.676, 15.059], [-1.464, 10.451, 14.852], [-4.461, 12.741, 15.047], [-7.248, 14.783, 15.064], [-1.536, 4.142, 14.511], [-4.394, 6.25, 15.023], [-7.228, 8.054, 14.952], [-4.328, 15.832, 14.568], [-0.926, 2.693, 17.734], [-0.921, 5.907, 17.768], [-3.775, 7.982, 17.75], [-6.627, 9.962, 17.764], [-9.482, 12.008, 17.769], [1.936, 7.141, 17.789], [-0.928, 9.182, 17.764], [-3.772, 11.218, 17.768], [-6.629, 13.233, 17.779], [1.926, 3.869, 17.774], [-3.762, 4.704, 17.771], [-0.917, 12.418, 17.764], [-3.791, 14.501, 17.758], [-6.612, 16.507, 17.761], [-0.178, 1.022, 20.478], [-0.178, 4.283, 20.478], [-3.031, 6.321, 20.478], [-5.884, 8.359, 20.478], [-8.737, 10.397, 20.478], [2.676, 5.506, 20.478], [-0.178, 7.544, 20.478], [-3.031, 9.582, 20.478], [-5.884, 11.62, 20.478], [-8.737, 13.657, 20.478], [2.676, 8.766, 20.478], [-0.178, 10.804, 20.478], [-3.031, 12.842, 20.478], [-5.884, 14.88, 20.478], [0.681, 2.688, 23.177], [0.681, 5.949, 23.177], [-2.172, 7.987, 23.177], [-5.025, 10.025, 23.177], [-7.878, 12.063, 23.177], [3.534, 7.172, 23.177], [0.681, 9.21, 23.177], [-2.172, 11.248, 23.177], [-5.025, 13.286, 23.177], [-7.878, 15.323, 23.177], [-2.172, 4.726, 23.177], [-5.025, 6.764, 23.177], [-7.878, 8.802, 23.177], [-5.025, 16.546, 23.177]]}, "structure_relaxed_by_DFT": {"cell_angstrom": [[5.706, 5.706, 0.0], [-11.412, 11.412, 0.0], [0.0, 0.0, 28.677]], "elements": ["Mg", "Mg", "O", "O", "O", "O", "O", "O", "O", "O", "Al", "Al", "Al", "Al", "Al", "Al", "Al", "Al", "O", "O", "O", "O", "O", "O", "O", "O", "Mg", "Mg", "Mg", "Mg", "O", "O", "O", "O", "O", "O", "O", "O", "Al", "Al", "Al", "Al", "Al", "Al", "Al", "Al", "O", "O", "O", "O", "O", "O", "O", "O", "Mg", "Mg", "Mg", "Mg", "O", "O", "O", "O", "O", "O", "O", "O", "Al", "Al", "Al", "Al", "Al", "Al", "Al", "Al", "O", "O", "O", "O", "O", "O", "O", "O", "Mg", "Mg", "Mg", "Mg", "O", "O", "O", "O", "O", "O", "O", "O", "Al", "Al", "Al", "Al", "Al", "Al", "Al", "Al", "O", "O", "O", "O", "O", "O", "O", "O", "Mg", "Mg", "In", "In", "In", "In", "In", "In", "In", "In", "In", "In", "In", "In", "In", "In", "In", "In", "In", "In", "In", "In", "In", "In", "In", "In", "In", "In", "In", "In", "In", "In", "In", "In", "In", "In", "In", "In", "In", "In", "In", "In", "In", "In", "In", "In", "In", "In", "In", "In", "In", "In", "In", "In", "In", "In", "In", "In"], "positions_angstrom": [[-1.418, 1.421, 5.718], [-7.124, 7.127, 5.718], [-0.004, 11.315, 5.502], [-5.71, 17.021, 5.502], [0.004, 5.427, 5.536], [-5.702, 11.133, 5.536], [-0.007, 8.838, 5.535], [-5.713, 14.544, 5.535], [0.0, 2.95, 5.5], [-5.706, 8.656, 5.5], [-7.097, 15.674, 5.802], [-1.391, 9.968, 5.802], [-1.378, 4.291, 5.783], [-7.084, 9.997, 5.783], [1.39, 4.299, 5.802], [-4.316, 10.005, 5.802], [1.378, 9.973, 5.784], [-4.329, 15.679, 5.784], [2.936, 5.534, 5.738], [-2.77, 11.24, 5.738], [-2.94, 5.535, 5.719], [-8.646, 11.241, 5.719], [2.767, 3.025, 5.738], [-2.94, 8.731, 5.738], [-2.769, 3.024, 5.719], [-8.475, 8.73, 5.719], [-0.001, 7.133, 6.464], [-5.707, 12.839, 6.464], [1.419, 1.432, 5.716], [-4.287, 7.138, 5.716], [1.6, 4.295, 7.634], [-4.106, 10.001, 7.634], [-4.114, 4.265, 7.608], [-9.82, 9.971, 7.608], [4.105, 4.264, 7.634], [-1.601, 9.97, 7.634], [-1.593, 4.294, 7.608], [-7.299, 10.0, 7.608], [-8.536, 14.266, 7.757], [-2.83, 8.56, 7.757], [2.826, 8.565, 7.715], [-2.88, 14.271, 7.715], [-2.826, 5.7, 7.714], [-8.533, 11.407, 7.714], [2.828, 5.705, 7.757], [-2.878, 11.411, 7.757], [-1.541, 7.128, 7.762], [-7.247, 12.835, 7.762], [4.064, 7.136, 7.731], [-1.642, 12.842, 7.731], [-4.065, 7.128, 7.731], [-9.771, 12.834, 7.731], [1.539, 7.137, 7.762], [-4.167, 12.843, 7.762], [0.0, 9.986, 8.686], [-5.706, 15.692, 8.686], [0.0, 4.28, 8.686], [-5.706, 9.986, 8.686], [-2.849, 8.343, 9.643], [-8.556, 14.049, 9.64], [2.85, 8.445, 9.603], [-2.86, 14.151, 9.606], [-2.847, 5.82, 9.604], [-8.557, 11.525, 9.604], [2.848, 5.922, 9.641], [-2.86, 11.628, 9.643], [-9.986, 12.818, 9.615], [-4.283, 7.113, 9.617], [1.419, 7.154, 9.659], [-4.284, 12.861, 9.657], [-1.423, 7.11, 9.657], [-7.129, 12.815, 9.658], [-1.43, 1.448, 9.615], [-7.13, 7.152, 9.617], [-0.028, 2.685, 9.744], [-5.722, 8.387, 9.737], [0.014, 8.39, 9.763], [-5.684, 14.106, 9.77], [-0.028, 5.861, 9.773], [-5.721, 11.58, 9.765], [0.018, 0.172, 9.737], [-5.689, 5.88, 9.737], [2.852, 5.706, 11.681], [-2.845, 11.417, 11.681], [-2.86, 4.28, 10.86], [-8.558, 9.985, 10.875], [-1.257, 7.204, 11.636], [-6.972, 12.915, 11.628], [-1.261, 1.354, 11.613], [-6.967, 7.058, 11.609], [1.261, 1.495, 11.604], [-4.447, 7.211, 11.611], [1.267, 7.057, 11.62], [-4.449, 12.763, 11.636], [-0.005, 5.675, 11.601], [-5.726, 11.369, 11.595], [-5.698, 17.093, 11.566], [0.02, 11.379, 11.575], [0.015, 8.604, 11.595], [-5.699, 14.299, 11.595], [-0.009, 2.876, 11.576], [-5.735, 8.586, 11.574], [1.305, 4.273, 11.808], [-4.386, 9.982, 11.86], [1.162, 9.99, 11.812], [-4.546, 15.701, 11.867], [-1.32, 9.989, 11.827], [-7.024, 15.695, 11.818], [-1.176, 4.271, 11.889], [-6.865, 9.981, 11.812], [-2.856, 8.558, 11.68], [2.844, 2.85, 11.678], [1.144, 2.256, 14.947], [1.112, 5.539, 14.925], [-1.651, 7.577, 14.894], [-4.558, 9.682, 14.805], [-7.46, 11.747, 14.784], [3.951, 6.85, 14.911], [1.207, 8.885, 14.806], [-1.673, 10.843, 14.9], [-4.577, 12.886, 14.886], [-7.402, 15.057, 14.882], [-1.671, 4.325, 14.371], [-4.515, 6.416, 14.839], [-7.407, 8.425, 14.846], [-4.442, 16.025, 14.521], [-1.039, 2.75, 17.52], [-1.021, 5.916, 17.502], [-3.875, 7.982, 17.54], [-6.721, 10.034, 17.501], [-9.554, 12.023, 17.514], [1.825, 7.185, 17.537], [-0.997, 9.201, 17.547], [-3.864, 11.241, 17.538], [-6.722, 13.277, 17.519], [1.869, 3.906, 17.548], [-3.832, 4.715, 17.51], [-1.019, 12.475, 17.548], [-3.879, 14.548, 17.52], [-6.662, 16.547, 17.532], [-0.059, 0.886, 20.149], [-0.059, 4.146, 20.149], [-2.912, 6.184, 20.149], [-5.766, 8.222, 20.149], [-8.618, 10.26, 20.149], [2.794, 5.369, 20.149], [-0.059, 7.407, 20.149], [-2.912, 9.445, 20.149], [-5.766, 11.482, 20.149], [-8.618, 13.52, 20.149], [2.794, 8.629, 20.149], [-0.059, 10.667, 20.149], [-2.912, 12.705, 20.149], [-5.766, 14.743, 20.149], [0.799, 2.552, 22.848], [0.799, 5.812, 22.848], [-2.054, 7.85, 22.848], [-4.907, 9.888, 22.848], [-7.76, 11.926, 22.848], [3.652, 7.035, 22.848], [0.799, 9.073, 22.848], [-2.054, 11.111, 22.848], [-4.907, 13.148, 22.848], [-7.76, 15.186, 22.848], [-2.054, 4.589, 22.848], [-4.907, 6.627, 22.848], [-7.76, 8.665, 22.848], [-4.907, 16.409, 22.848]]}, "run_times": ["search of a film's placings with PET-MAD (168 atoms): 191 s on 16 vCPUs (AMD EPYC).", "r²SCAN+rVV10 relaxation of a slab, 5 runs (56 to 168 atoms): 53 to 529 s each on 16 vCPUs (AMD EPYC).", "r²SCAN+rVV10 levels of a slab (168 atoms): 111 s on 16 vCPUs (AMD EPYC)."]}